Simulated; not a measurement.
{"material": "P4/mmm MnIr(110) on Fm-3m Co₂FeAl(111)", "family": "joints between two conductors", "design": {"substrate": "Co2FeAl", "film": "MnIr", "fit": 1}, "method": "One abrupt interface between two stoichiometric slabs in vacuum, at 0 K, with the film strained to the substrate. Indices are on the axes of each space group's standard setting. Each crystal was relaxed beforehand in r²SCAN+rVV10 in VASP. The learned potential PET-MAD ranked its faces and endings, and with D3 chose the arrangement, and but for magnetic metals and some other magnets set the film's thinning and inner displacements and each slab's far face, which DFT holds as they are. r²SCAN+rVV10 in our DFT code (PAW, 480 eV, dipole correction) relaxed up to 6 Å on each side of the interface, and the same atoms of each slab alone, for up to three pairs of endings. The values are those of the pair with the highest work of separation less the cost of its two cuts, which is the potential's less what the bare slabs gain in DFT.", "check_against_measurements": {"summary": "The works were compared with published values for 30 pairs. The 6 pairs of solid elements, whose values rest on estimated surface energies, were 0.27 J/m² off (root mean square), but the 24 of a metal on a carbide, nitride or boride, mostly measured as liquid drops and then raised by 28% (the median by which the solid metals' calculated surface energies exceed their liquids' measured surface tensions), were 1.3 J/m² too high on average, and their differences hardly beat predicting none (1.15 against 1.26 J/m²). The work functions of 41 faces, nearly all of elements, were 0.31 eV off, and 0.11 eV too low on average. Works between other compounds, and the distance, are unchecked. About a fifth of the library was added after this comparison: most of its magnets, ordered alloys and semimetals, every crystal of over 24 atoms, and those with Pr, Nd or a noble gas.", "properties": {"work of separation": {"bar": "missed, with an error in a change of 1.18 J/m², against a bar of 0.45 and 1.44 for predicting no change", "least_change_taken_as_resolved": "1.45 J/m²"}, "contact potential": {"bar": "missed, with an error in a change of 0.41 eV, against a bar of 0.30 and 0.82 for predicting no change", "least_change_taken_as_resolved": "0.45 eV"}}}, "warnings": ["r²SCAN often makes a magnetic metal's moments too large, as it may MnIr's.", "Only one relative direction of the two magnets' spins was tried.", "Nothing tests how far the two crystals would react in time, or whether this interface could be grown. Other faces, endings or oxygen contents can give very different values."], "substrate": {"formula": "Co2FeAl", "space_group": "Fm-3m", "lattice_lengths_A": [5.644, 5.644, 5.644], "face": "(111)", "cells_in_the_ending": 1, "outer_planes_before_relaxing": "Co, Fe at 0.8 Å, Co at 1.6 Å, Al at 2.4 Å", "on_the_relaxed_bare_face": "each element's outermost atom lies at a depth of 0.0 Å for Co, 0.8 Å for Fe and 2.4 Å for Al", "bare_work_function_eV": 4.04}, "film": {"formula": "MnIr", "space_group": "P4/mmm", "lattice_lengths_A": [2.728, 2.728, 3.598], "face": "(110)", "cells_in_the_ending": 1, "outer_planes_before_relaxing": "MnIr, MnIr at 1.9 Å", "on_the_relaxed_bare_face": "each element's outermost atom lies at a depth of 0.0 Å for Mn and 0.2 Å for Ir", "note": "The lattice lengths are the unstrained crystal's, and the bare levels the strained film's.", "bare_work_function_eV": 4.89}, "fit": "2 cells of MnIr(110) on 2 of Co₂FeAl(111), with [1-10] along [10-1], in 27.6 Å² and 56 atoms; the film is strained by +3.4% and −4.0% in the plane and +0.3% along its normal", "values": {"work_of_separation_J_per_m2": 4.24, "shortest_distance_across_A": 2.26, "contact_potential_eV": 0.86}, "standard_errors": {}, "definitions": {"work_of_separation_J_per_m2": "The energy to part the interface into two relaxed slabs, with the film still strained.", "shortest_distance_across_A": "The shortest distance between an atom of the substrate and one of the film.", "contact_potential_eV": "The film's work function less the substrate's, on the bare faces that join."}, "search": ["the learned potential PET-MAD, with D3's dispersion, relaxed 30 placings of 3 pairs of endings, and has a work of separation of 4.94 J/m² for this one", "Co₂FeAl ends, before relaxing and in one cell of its face, in Co, Fe at 0.8 Å, Co at 1.6 Å, Al at 2.4 Å", "MnIr ends, before relaxing and in one cell of its face, in MnIr, MnIr at 1.9 Å", "MnIr's (110) is (100) on the fcc-like axes that are often used for it", "the potential has no spin, and was given Ni in place of Co, Cr in place of Fe and V in place of Mn", "in the search, ferromagnetic Co₂FeAl kept its bulk's structure throughout", "in the search, magnetic MnIr kept its bulk's structure throughout"], "other_endings": ["in the same DFT with Co₂FeAl ending in Fe, Co at 0.8 Å, Al at 1.6 Å, Co at 2.4 Å, which ranks 0.51 J/m² behind: contact potential +0.62 eV and work of separation 3.94 J/m², with a bare work function of 4.27 eV for Co₂FeAl and Mn–Fe nearest across (its joined cell's furthest atom, of Fe, moved 0.32 Å)"], "bonding": "shortest distance across 2.26 Å (Mn–Co, the film's atom first); contacts within 1.17 times their covalent radii and 0.7 Å of both atoms' shortest: Mn–Co 7.3 per nm² at 2.26 Å, Ir–Co 14.5 per nm² at 2.47–2.69 Å, Ir–Fe 7.3 per nm² at 2.58–2.60 Å, Mn–Fe 7.3 per nm² at 2.87–2.90 Å", "magnetism": ["bulk MnIr is antiferromagnetic, with 3.4 µB on Mn, which came lowest from 6 collinear starts in VASP's r²SCAN before it was relaxed, by 252 meV for each magnetic atom; longer and non-collinear orders weren't tried, and the real crystal's may differ", "in our DFT code's spheres, which differ from VASP's, its magnetic atoms nearest the interface have 3.2 to 3.3 µB on Mn, against 3.9 µB on Mn at the bare face; inside the slab they have 3.4 µB on Mn", "MnIr's cells are counted as magnetic ones, and its slab's moments needn't cancel", "with spins started as in the bulk, the joined cell has 41.5 µB, and its parts 42.7"], "moments_of_the_structures_atoms_bohr_magnetons": [-0.12, 1.34, 2.89, 1.31, -0.09, 1.28, 2.95, 1.31, -0.08, 1.38, 2.94, 1.44, -0.07, 1.67, 2.89, 1.53, -0.12, 1.34, 2.89, 1.31, -0.09, 1.28, 2.95, 1.31, -0.08, 1.38, 2.94, 1.44, -0.07, 1.68, 2.9, 1.54, 0.12, -3.83, 3.49, 0.1, 0.02, -3.37, 3.41, -0.09, -0.06, -3.49, 3.28, 0.16, 0.12, -3.83, 3.49, 0.1, 0.02, -3.38, 3.42, -0.09, -0.06, -3.49, 3.24, 0.17], "structure": {"cell_A": [[3.991, 0.0, 0.0], [0.0, 6.912, 0.0], [0.0, 0.0, 38.4]], "symbols": "Al Co Fe Co Al Co Fe Co Al Co Fe Co Al Co Fe Co Al Co Fe Co Al Co Fe Co Al Co Fe Co Al Co Fe Co Ir Mn Mn Ir Ir Mn Mn Ir Ir Mn Mn Ir Ir Mn Mn Ir Ir Mn Mn Ir Ir Mn Mn Ir", "substrate_atoms": 32, "positions_from_the_learned_potential_A": [[2.0, 1.15, 7.35], [0.0, 2.3, 8.16], [0.0, 0.0, 8.98], [2.0, 1.15, 9.79], [0.0, 2.3, 10.61], [0.0, 0.0, 11.42], [2.0, 1.15, 12.24], [0.0, 2.3, 13.05], [0.0, 0.0, 13.86], [2.0, 1.15, 14.68], [0.0, 2.3, 15.49], [0.0, 0.0, 16.31], [2.0, 1.15, 17.12], [0.0, 2.3, 17.94], [0.0, 0.0, 18.75], [2.0, 1.15, 19.57], [3.99, 4.61, 7.35], [2.0, 5.76, 8.16], [2.0, 3.46, 8.98], [3.99, 4.61, 9.79], [2.0, 5.76, 10.61], [2.0, 3.46, 11.42], [0.0, 4.61, 12.24], [2.0, 5.76, 13.05], [2.0, 3.46, 13.86], [0.0, 4.61, 14.68], [2.0, 5.76, 15.49], [2.0, 3.46, 16.31], [0.0, 4.61, 17.12], [2.0, 5.76, 17.94], [2.0, 3.46, 18.75], [0.0, 4.61, 19.57], [0.99, 6.68, 31.05], [2.98, 4.95, 31.05], [0.99, 4.95, 29.12], [2.98, 6.68, 29.12], [0.99, 6.68, 27.18], [2.98, 4.95, 27.18], [0.99, 4.95, 25.25], [2.98, 6.68, 25.25], [0.99, 6.68, 23.31], [2.98, 4.95, 23.31], [0.99, 4.95, 21.38], [2.98, 6.68, 21.38], [0.99, 3.22, 31.05], [2.98, 1.49, 31.05], [0.99, 1.49, 29.12], [2.98, 3.22, 29.12], [0.99, 3.22, 27.18], [2.98, 1.49, 27.18], [0.99, 1.49, 25.25], [2.98, 3.22, 25.25], [0.99, 3.22, 23.31], [2.98, 1.49, 23.31], [0.99, 1.49, 21.38], [2.98, 3.22, 21.38]], "relaxed_positions_A": [[2.0, 1.15, 7.35], [0.0, 2.3, 8.16], [0.0, 0.0, 8.98], [2.0, 1.15, 9.79], [0.0, 2.3, 10.61], [0.0, 0.0, 11.42], [2.0, 1.15, 12.24], [0.0, 2.3, 13.05], [0.0, 0.0, 13.86], [2.0, 1.16, 14.68], [-0.0, 2.31, 15.5], [-0.0, 0.01, 16.32], [1.97, 1.17, 17.06], [-0.05, 2.33, 18.08], [0.14, -0.0, 18.77], [2.2, 1.16, 19.36], [3.99, 4.61, 7.35], [2.0, 5.76, 8.16], [2.0, 3.46, 8.98], [3.99, 4.61, 9.79], [2.0, 5.76, 10.61], [2.0, 3.46, 11.42], [0.0, 4.61, 12.24], [2.0, 5.76, 13.05], [2.0, 3.46, 13.86], [-0.0, 4.61, 14.68], [1.99, 5.77, 15.5], [2.0, 3.47, 16.32], [0.02, 4.62, 17.06], [2.04, 5.79, 18.08], [1.85, 3.45, 18.78], [-0.21, 4.63, 19.36], [1.02, 6.56, 30.86], [3.02, 4.83, 30.86], [1.02, 4.83, 28.93], [3.02, 6.56, 28.93], [1.02, 6.56, 26.99], [3.02, 4.83, 26.99], [1.02, 4.83, 25.04], [3.01, 6.56, 25.04], [1.02, 6.56, 23.08], [3.03, 4.82, 23.09], [1.14, 4.88, 21.16], [3.07, 6.55, 21.1], [1.02, 3.1, 30.86], [3.02, 1.37, 30.86], [1.02, 1.37, 28.93], [3.02, 3.1, 28.93], [1.02, 3.1, 26.99], [3.02, 1.37, 26.99], [1.02, 1.38, 25.03], [3.02, 3.1, 25.04], [1.02, 3.11, 23.07], [3.0, 1.37, 23.1], [0.91, 1.42, 21.19], [2.96, 3.07, 21.09]], "largest_force_eV_per_A": 0.075}, "run_times": ["structure search with the learned potential PET-MAD and D3 (56 atoms): 67 s on 16 vCPUs (Intel Xeon).", "r²SCAN+rVV10 relaxation of a slab in our DFT code, 5 runs (24 to 56 atoms): 71 to 898 s each on 16 vCPUs (AMD EPYC, Intel Xeon).", "r²SCAN+rVV10 single point of a slab in our DFT code, 5 runs (24 to 56 atoms): 67 to 837 s each on 16 vCPUs (AMD EPYC, Intel Xeon)."]}